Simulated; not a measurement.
{"formula": "BaYAuSi3", "space_group": "Fmmm", "property": "Bader charges", "method": {"name": "r²SCAN, with Bader's analysis of the density", "program": "our DFT code", "known_error": "In our tests on over 100 crystals, our DFT code's and VASP's mean charges of an element differed by 0.01 e in the median, and by about 0.3 e at most, in perchlorates, where our DFT code's match a calculation with all the electrons."}, "notes": ["Sites are numbered by element in the order of the structure's list, and are given only where an element's atoms differ by 0.05 e or more.", "A Bader charge is not an oxidation state: in a salt it's usually smaller, and in an alloy it also counts how the atoms share the space.", "Our own script averages the atoms' charges, and gives any maximum of the density on a bond between two like atoms of a non-metal or metalloid to those atoms.", "Electrons between the atoms, as in an electride, count as an atom's unless the density has a maximum there.", "The values leave out spin–orbit coupling."], "values": {"mean_charges_e": {"Ba": 1.18, "Y": 1.75, "Au": -1.63, "Si": -0.43}, "charges_of_unlike_sites_e": {"Si1": -0.37, "Si2": -0.47}, "mean_basin_volumes_Å3": {"Ba": 24.5, "Y": 17.9, "Au": 29.4, "Si": 22.1}}, "structure": {"cell": {"a": 8.347, "b": 9.16, "c": 14.438}, "sites": [["Ba", "8h", 0, 0.2496, 0], ["Y", "8f", 0.25, 0.25, 0.25], ["Au", "8i", 0, 0, 0.3285], ["Si", "8i", 0, 0, 0.1653], ["Si", "16n", 0.2466, 0, 0.0863]], "relaxed_in": "r²SCAN", "starting_structure": "a calculated one from the Open Quantum Materials Database"}, "ground_state": {"method": "r²SCAN", "program": "our DFT code", "energy_above_hull_meV_per_atom": 101, "magnetic_order": "none"}, "run_times": {"this_property": ["Our DFT code, r²SCAN single point with Bader charges (12 atoms, 360 k-points): 6 s on 16 vCPUs (AMD EPYC)."]}}